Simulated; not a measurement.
{"formula": "RbFeP2O7", "space_group": "P2_1/c", "property": "surface energy and band edges", "of": {"face": "(0 1 0)", "termination": "half a plane of O, with O at 0.60 Å, O at 0.80 Å, O at 0.91 Å, FePO at 1.04 Å, P at 1.38 Å, Rb at 1.91 Å, O at 2.25 Å, O at 2.40 Å, O at 2.70 Å, O at 2.85 Å, Rb at 3.19 Å, P at 3.72 Å, FePO at 4.06 Å, O at 4.19 Å, O at 4.30 Å, O at 4.50 Å and 2 O at 5.06 Å beneath it as cut"}, "method": {"name": "r²SCAN+U (U = 2.5 eV on Fe) on a slab, with HSE06 for the band edges that are marked so", "program": "dft", "known_error": "Magnets with a gap are untested, and on ten faces of other crystals ionisation energies were on average 0.8 eV too low in r²SCAN and 0.4 eV off in HSE06, and up to 1.7 and 1.1 too low. No slab in those tests had a U."}, "notes": ["The slab was started in the crystal's magnetic order, and no other was tried at the face.", "The band edges are the crystal's own, and leave out the face's states in the gap.", "The moments are sizes, for each element's outermost atoms, however deep those lie. Each is within a sphere whose radius is about 0.4 of its atom's shortest bond, so a change in that bond at the face changes the value by that alone.", "The cut leaves half of one plane on each side, and a face that ends in a whole plane can have very different values.", "The cut breaks 10.0 Rb–O (2.94 to 3.23 Å) and 6.7 Fe–O (2.02 to 2.03 Å) bonds per nm², for the two new faces together.", "With a U, the d or f electrons at a face may have several states, and no other was sought.", "The slab is bare and stoichiometric. A learned potential (PET-OMat) chose its cut and starting positions, from which r²SCAN+U relaxed it, with its middle held. A reconstruction may have been missed.", "The remaining notes are on the crystal's structure and ground state.", "In our tests on oxides, the gap in r²SCAN with a U missed measured ones by 0.5 eV on average, and was about as often too wide as too narrow.", "r²SCAN+U can choose the wrong magnetic order, or give one to a crystal that really has none."], "structure": {"cell": {"a": 7.509, "b": 10.04, "c": 8.317, "beta": 105.71}, "sites": [["Rb", "4e", 0.185, 0.1862, 0.0498], ["Fe", "4e", 0.2373, 0.5996, 0.2595], ["P", "4e", 0.1326, 0.5952, 0.8318], ["P", "4e", 0.4347, 0.6333, 0.6871], ["O", "4e", 0.0036, 0.5039, 0.2731], ["O", "4e", 0.0859, 0.7347, 0.7607], ["O", "4e", 0.149, 0.5869, 0.0152], ["O", "4e", 0.3208, 0.6044, 0.5109], ["O", "4e", 0.3319, 0.5556, 0.8075], ["O", "4e", 0.371, 0.0761, 0.77], ["O", "4e", 0.444, 0.7201, 0.2369]], "relaxed_in": "r²SCAN+U (U = 2.5 eV on Fe)", "starting_structure": "a measured one from the Crystallography Open Database", "slab": {"atoms": 132, "thickness_A": 30.1, "surface_cell": {"a": 7.51, "b": 8.32, "gamma": 105.7}}}, "values": {"surface_energy_J_per_m2": 0.69, "ionisation_energy_eV": 7.91, "electron_affinity_eV": 5.05, "ionisation_energy_hse06_eV": 8.78, "electron_affinity_hse06_eV": 4.76, "gap_at_face_eV": 1.95, "filled_surface_states_above_valence_top_eV": 0.51, "empty_surface_states_below_conduction_bottom_eV": 0.4, "tensile_surface_stress_averaged_over_directions_N_per_m": 1.3, "outer_atoms_move_out_from_slab_middle_A": {"O": 0.19}, "moment_within_spheres_of_topmost_atoms_μB": {"Fe": 3.8}, "their_moment_within_spheres_in_the_crystal_μB": {"Fe": 4.07}}, "ground_state": {"method": "r²SCAN+U", "program": "dft", "energy_above_hull_meV_per_atom": 0, "magnetic_order": "antiferromagnetic"}, "run_times": {"this_property": ["The learned potential PET-OMat, first guess at the structure, which DFT may not use (44 atoms): 19 s on 4 vCPUs (AMD EPYC).", "The learned potential PET-OMat, screening and relaxations of candidate slabs, 4 runs: from 3.2 min (at most 96 atoms, 1 face) to 17 min (at most 200 atoms, 7 faces) on 16 vCPUs (AMD EPYC), summing to 33 min.", "r²SCAN+U relaxation in a fixed cell, 6 runs (spin-polarised, cell with vacuum): from 62 s (88 atoms, 4 k-points, 6 steps) to 6.0 min (132 atoms, 6 k-points, 9 steps) on 16 vCPUs, summing to 26 min.", "r²SCAN+U single point, 12 runs (spin-polarised): from 22 s (44 atoms, 18 k-points) to 3.1 min (132 atoms, 6 k-points, cell with vacuum) on 16 vCPUs (Intel Xeon), summing to 20 min.", "r²SCAN+U single point with band energies, 4 runs (spin-polarised): from 8 s (44 atoms, 12 k-points, bands at 1 k-point) to 7.7 min (132 atoms, 6 k-points, bands at 17 k-points, cell with vacuum) on 16 vCPUs, summing to 20 min.", "HSE06 single point with band energies (44 atoms, 12 k-points, bands at 2 k-points, spin-polarised): 75 s on 32 vCPUs (Intel Xeon).", "HSE06 single point, 3 runs (88 atoms, spin-polarised, cell with vacuum): from 2.8 min to 8.3 min (both of those: 4 k-points) on 16 vCPUs, summing to 17 min.", "Together these used 32 vCPU-hours.", "These runs were for 3 cuts of its faces together."]}}